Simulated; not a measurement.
{"step": "N2O* → NO* + N*", "covered_by": "CO*, 10 in the cell, or 9.9 a nm²", "face": "Rh(111)", "about": "Part of a network of reactions for the thermal atomic layer deposition of Rh on itself. The slab was cut from the crystal at rev-vdW-DF2's lattice (a = 3.811 Å), and is 6.6 Å thick, with its lowest 50% of atoms held. In rev-vdW-DF2's tests of this slab with Cl, CO and an adatom, a finer k-mesh than the energies' moved an energy of adsorption by up to 0.01 eV (0.6%), a wider cell (where the site was the same) by 0.04 eV (2.1%), and more held layers by 0.06 eV (3.0%), where the percentages are of those energies' mean size. The clean slab has no moment in rev-vdW-DF2, but r²SCAN+rVV10 has a magnetic state that is 3 meV an atom lower, which isn't used.", "method": "Plane-wave PAW DFT in our DFT code. rev-vdW-DF2 made the structures and vibrations, from starts that learned potentials proposed, and r²SCAN+rVV10, optB88-vdW and RPBE are single points on those structures. optB88-vdW is close kin to rev-vdW-DF2, so their agreement shows little. RPBE has no dispersion, so it binds large fragments too weakly, to the slab and to each other. A star marks what is adsorbed. Energies are electronic, with no zero-point energy unless they say so. PET-MAD ran with D3 dispersion. The slab is Rh64, with its lowest 32 atoms held, in a cell of 1.01 nm² by 25 Å, with a dipole correction. Its k-mesh is 2×2 shifted for structures and 3×3 shifted for energies, which are extrapolated from a Gaussian smearing of 0.2 eV. Each energy had a search for lower electronic states. rev-vdW-DF2's also tested for a magnet, and the other methods have spin only where it found one. In a bond or a structure the slab's atoms are marked (s) and the layer's (l), and z is from the slab's highest atom under the layer alone. Atoms count as bonded within 1.22 times the sum of their covalent radii plus 0.1 Å, and hollows of different stacking aren't told apart. Wavenumbers are with the slab held still, so by the reduced mass the stretch of a bond to one of its atoms is too low, by up to about half where that atom is much the lighter. The layer is held still too, so the stretch of a heavy atom's bond to one of its light atoms can be several times too low. The layer's copies are spectators, and whatever the equation names is added to them. Every structure has that same count, which stay whole on the slab but are arranged anew, and its energy is taken against the layer alone, as its own search arranged it, which needn't be the lowest way. What is added can squeeze the spectators into the rest of a small cell, which can cost more than on a wide face at this coverage. Only a metal atom that is added, bare or in a complex, may bond to spectators, and not if one of its ligands is their like. Any other bond to one counts as another species, and so as another step. Whether such a layer would form, or last at a process's temperature, isn't tested here. Each reactant and product is at its lowest found, in a cell of its own with the whole layer. But N2O* was sought by landing the free molecule, so a lower form may lie behind a barrier. A path may pass through such a form, and the values still count from the given one.", "the_layer_alone_in_rev-vdW-DF2": {"copies_by_their_bonds": {"C to 3 Rh": 6, "C to 2 Rh": 2, "C to 1 Rh": 2}}, "search": "The learned potential PET-MAD began 18 scans and 40 guesses with the bonds half made, tried tops in 64 further arrangements of the spectators, and refined the lowest. DFT tried 2 of its lowest paths, and a lower one may exist. Moves between sites, of the spectators too, are taken to be faster than the step.", "known_errors": ["Against 15 barriers of small molecules on Ru, Rh, Ir and NiAl, derived from measurements (three are those of functionals that match molecular beams, one of them RPBE), the mean absolute error was 0.41 eV (46% of the mean size) in rev-vdW-DF2, 0.50 (55%) in r²SCAN+rVV10, 0.35 (39%) in optB88-vdW and 0.16 (18%) in RPBE. On average rev-vdW-DF2 put the 7 from the gas 0.56 eV (77%) too low, the 5 splittings on the surface 0.29 eV (31%) too low and the 3 recombinations 0.28 eV (22%) too high. In rev-vdW-DF2, 29 differences between them of over 0.2 eV (0.87 on average) were 58% off, and 86% had the right sign. So rev-vdW-DF2 missed our pass mark (0.2 eV and 25%, with differences under 50% off and 85% right in sign). RPBE met it. Trends between faces are barely tested. No measured case had a halogen, a precursor or a large ligand, or was on Mo or a silicide.", "That check is of clean faces. Among spectators only two values were checked, water's binding among O on Ru and CO's barrier to burning among O on Rh (with 0.44 of a layer, against the measured 0.5), and the mean absolute error was 0.18 eV (20% of the mean size) in rev-vdW-DF2, 0.33 (37%) in r²SCAN+rVV10, 0.18 (21%) in optB88-vdW and 0.27 (30%) in RPBE. These are too few for a pass.", "A lower arrangement may exist. A fragment that is no step's reactant has seldom had such a start.", "Of 161 random states and tops on covered faces, a search twice as long from another seed found one lower by over 0.1 eV for 29 (18%), by 1.12 eV at most, and only a higher one for 25. It found one for 1 of the 2 that had none.", "In 14 random cases with no spin in the narrower cells, VASP's r²SCAN+rVV10 gave the saddles' heights over their two ends within 0.008 eV of this program's on average (1.0% of their mean size), and 0.04 eV at worst."], "outcome": "The top is a saddle that was converged on DFT's forces, with a negative curvature along its mode. DFT relaxations from its two sides gave the structures before and after it. Those could stop at 0.05 eV/Å, so either may be a shelf and no true minimum. The N–N distance is already 2.06 Å in the minimum before this saddle, which is past what counts as a bond. ", "top_above_the_reactants_eV": {"covered": {"rev-vdW-DF2": 0.78, "r²SCAN+rVV10": 0.87, "optB88-vdW": 0.77, "RPBE": 0.86, "range": "0.10 eV, 12% of their mean size (0.10 eV without RPBE)"}, "clean": {"rev-vdW-DF2": 0.2, "r²SCAN+rVV10": 0.16, "optB88-vdW": 0.19, "RPBE": 0.37}}, "top_above_the_free_molecule_eV": {"covered": {"rev-vdW-DF2": 0.24, "r²SCAN+rVV10": 0.12, "optB88-vdW": 0.19, "RPBE": 1.26, "range": "1.14 eV, 252% of their mean size (0.12 eV without RPBE)", "signs": "agree"}, "clean": {"rev-vdW-DF2": -0.4, "r²SCAN+rVV10": -0.63, "optB88-vdW": -0.38, "RPBE": 0.59}}, "top_above_the_products_eV": {"covered": {"rev-vdW-DF2": 1.43, "r²SCAN+rVV10": 1.71, "optB88-vdW": 1.46, "RPBE": 1.15, "range": "0.56 eV, 39% of their mean size (0.28 eV without RPBE)"}, "clean": {"rev-vdW-DF2": 2.1, "r²SCAN+rVV10": 2.21, "optB88-vdW": 2.06, "RPBE": 2.11}}, "reaction_energy_eV": {"covered": {"rev-vdW-DF2": -0.65, "r²SCAN+rVV10": -0.85, "optB88-vdW": -0.69, "RPBE": -0.29, "range": "0.56 eV, 90% of their mean size (0.20 eV without RPBE)", "signs": "agree"}, "clean": {"rev-vdW-DF2": -1.91, "r²SCAN+rVV10": -2.05, "optB88-vdW": -1.86, "RPBE": -1.74}}, "rise_of_the_top_from_the_clean_face_eV": {"rev-vdW-DF2": 0.64, "r²SCAN+rVV10": 0.75, "optB88-vdW": 0.57, "RPBE": 0.67, "range": "0.18 eV, 27% of their mean size (0.18 eV without RPBE)", "signs": "agree"}, "entrance": "PET-MAD pressed the molecule through the layer onto the slab and lifted it off in several ways, and DFT relaxed only the highest point of the lowest one or two, with the height of its centre held and springs that keep its bonds from stretching far, which can raise it. A point whose layer then moved by over 0.8 Å is passed over, so the easiest way in may be lower. It lay 4.7 Å from the slab, and at 0.00 eV against the free molecule in rev-vdW-DF2. So no clear barrier over the gas was seen, but the potential may hide one further in.", "rates": {"about": "By transition-state theory, at kT/h over the highest in free energy of the top and the two sides, with no tunnelling, diffusion or count of equivalent paths. Where two fragments meet, a constant is per site, and is to be multiplied by both coverages. The adsorbate's atoms vibrate harmonically on a rigid slab, with imaginary modes and those under 50 cm⁻¹ raised to that, which understates the entropy of what is loosely bound. They leave out the layer's own vibrations and the entropy of its arrangements.", "°C": [200, 300, 400], "forward": {"rev-vdW-DF2_zero_point_change_to_the_top_eV": -0.07, "rev-vdW-DF2_prefactor_over_the_top_at_300_°C_per_s": "1.1e+12", "log10_rate_constant_per_s": {"rev-vdW-DF2": [4.5, 5.8, 6.8], "r²SCAN+rVV10": [3.6, 5.1, 6.1], "optB88-vdW": [4.5, 5.9, 6.8], "RPBE": [3.7, 5.2, 6.2], "range": [0.9, 0.8, 0.7], "range_without_RPBE": [0.9, 0.8, 0.7]}}, "backward": {"rev-vdW-DF2_zero_point_change_to_the_top_eV": -0.02, "rev-vdW-DF2_prefactor_over_the_top_at_300_°C_per_s": "2.9e+13", "log10_rate_constant_per_s": {"rev-vdW-DF2": [-1.6, 1.1, 3.0], "r²SCAN+rVV10": [-4.6, -1.4, 0.9], "optB88-vdW": [-1.9, 0.8, 2.7], "RPBE": [1.4, 3.6, 5.1], "range": [6.0, 5.0, 4.2], "range_without_RPBE": [3.0, 2.5, 2.1]}}, "from_the_gas": {"about": "Of an ideal gas that is trapped at every collision, and then either leaves or takes this step, on 15 sites a nm². It assumes a free way to where the path begins, which may be a ready hole in the layer, so the real chance may be orders of magnitude lower.", "collisions_per_site_and_s_at_10_Pa": [12000.0, 11000.0, 10000.0], "log10_chance_per_collision_if_the_way_in_is_free": {"rev-vdW-DF2": [-5.9, -5.4, -5.0], "r²SCAN+rVV10": [-4.6, -4.3, -4.1], "optB88-vdW": [-5.4, -5.0, -4.6], "RPBE": [-16.8, -14.4, -12.7], "range": [12.2, 10.1, 8.6], "range_without_RPBE": [1.3, 1.1, 0.9]}}}, "in_rev-vdW-DF2": {"apart": {"N2O*": "N to 1 Rh", "N*": "N to 3 Rh", "NO*": "N to 3 Rh"}, "along_the_path": {"before": {"eV_against_the_top_on_the_structures_mesh": -0.04, "parting_N1–N2_Å": 2.06, "bonded": "N to 3 Rh"}, "top": {"eV_against_the_top_on_the_structures_mesh": 0.0, "parting_N1–N2_Å": 2.1, "bonded": "N to 3 Rh"}, "after": {"eV_against_the_top_on_the_structures_mesh": -0.07, "parting_N1–N2_Å": 2.21, "bonded": "N to 3 Rh"}}, "at_the_top": {"bonds_to_the_slab_Å": {"N1–Rh(s)": [1.91, 1.93, 1.94]}, "own_bonds_Å": {"N2–O3": 1.12}, "bader_charge_e": -0.29, "bader_charges_e": {"N1": -0.63, "N2": 0.65, "O3": -0.31}, "work_function_eV": {"the_layer_alone": 7.07, "with_it": 6.35}, "wavenumbers_cm-1": "31i 87 128 184 344 466 524 546 1906", "to_the_nearest_spectators_Å": ["N2–O(l) 2.62", "N1–C(l) 2.88", "N2–O(l) 3.27"], "structure_Å": "N1 0.00 0.00 1.02; N2 -0.27 0.80 2.94; O3 0.32 0.29 3.74; Rh(s) -1.33 -0.86 -0.08; Rh(s) 0.03 1.49 -0.17; Rh(s) 1.37 -0.85 -0.06; O(l) -2.71 -0.05 2.51; C(l) 2.86 0.00 1.33; O(l) -2.62 3.04 2.55"}}, "notes": ["In RPBE the reactant lies above the free molecule at this structure, so barriers and rates from that state mean little there."], "doubts": ["Some of these results are doubtful; see the notes after them."], "notes_on_the_results": {"doubts": ["In rev-vdW-DF2 the minimum just after the top is shallow, and lies about 1.36 eV above the products' own states. The way on from there wasn't followed, so the barrier may be too low."]}, "run_times": ["a search for a fragment's layers with the learned potential PET-MAD (104 atoms): 1,546 s on 16 vCPUs (AMD EPYC).", "anneals by molecular dynamics, and relaxations with a learned potential, and not DFT (84 atoms): 80 s on one shared H100.", "relaxations with a learned potential, and not DFT (84 atoms): 2 s on one shared H100.", "rev-vdW-DF2 relaxation of a slab in our DFT code, 4 runs (84 atoms): 51 to 101 s each on 16 vCPUs (AMD EPYC).", "rev-vdW-DF2 single point on a slab in our DFT code, with a search for lower electronic states, 3 runs (84 to 87 atoms): 80 to 325 s each on 16 vCPUs (AMD EPYC, Intel Xeon).", "a search for a fragment's poses with the learned potential PET-MAD (67 atoms): 658 s on 16 vCPUs (AMD EPYC).", "a search for a step's saddles with the learned potential PET-MAD, 2 runs (67 to 87 atoms): 582 to 2,123 s each on 16 vCPUs (AMD EPYC, Intel Xeon).", "a search for a fragment's poses among spectators with the learned potential PET-MAD (87 atoms): 872 s on 16 vCPUs (Intel Xeon).", "rev-vdW-DF2 search for a saddle and its ends in our DFT code, with the learned potential PET-MAD choosing the steps, 4 runs (87 atoms): 277 to 1,309 s each on 16 vCPUs (AMD EPYC, Intel Xeon).", "r²SCAN+rVV10 single point on a slab in our DFT code, with a search for lower electronic states, 2 runs (84 to 87 atoms): 167 to 171 s each on 16 vCPUs (AMD EPYC).", "optB88-vdW single point on a slab in our DFT code, with a search for lower electronic states, 2 runs (84 to 87 atoms): 48 to 83 s each on 16 vCPUs (AMD EPYC, Intel Xeon).", "RPBE single point on a slab in our DFT code, with a search for lower electronic states, 2 runs (84 to 87 atoms): 43 to 53 s each on 16 vCPUs (AMD EPYC).", "rev-vdW-DF2 force constants of an adsorbate by finite differences in our DFT code (87 atoms): 256 s on 16 vCPUs (AMD EPYC)."]}